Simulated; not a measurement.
{"formula": "BaGaSi", "space_group": "P6_3/mmc", "property": "optical response and colour of a metal", "method": {"name": "r²SCAN", "program": "dft", "known_error": "In our tests on 21 metals, its reflectance near 633 nm missed the measured one by 4 percentage points in the median, but by 19 to 28 in copper, TiN and AuAl₂, and in an earlier test by 38 in VN."}, "notes": ["The spectrum is that of independent particles, without local fields or spin–orbit coupling. The free electrons' damping isn't calculated, but taken as 0.1 eV. The transitions between bands are smeared by 0.1 eV, and their lifetimes, which would smooth peaks and dips, are left out.", "A reflectance is a flat surface's at normal incidence, and the colour is that of its mirror reflection in daylight. They and ε are means over polarisations. The film is free-standing and has that mean ε, and the sunlight is AM1.5G. The sphere is far smaller than the wavelength, and a value for a range is a mean over photon energy. The dip is the lowest clear local minimum from 390 to 750 nm, and its place is only rough.", "The lowest plasmon is taken as the first energy at which ε₁ rises through zero with an ε₂ under 2, or under 5 if that zero is sharp. The strongest peak of energy loss can lie far higher. Over 8 eV ε₁ often grazes zero, so the plasmon can be many eV wide, and another zero could have counted. Its energy hasn't been tested against measurement."], "values": {"unscreened_plasma_energy_of_free_electrons_eV": 3.45, "least_unscreened_plasma_energy_over_polarisations_eV": 2.23, "polarisation_of_plasmon_and_onset": "across c", "lowest_plasmon_eV": 11.34, "interband_onset_eV": null, "reflectance_percent": {"450 nm": 35, "550 nm": 42, "633 nm": 38, "650 nm": 36}, "permittivity_at_633_nm": {"ε1": 12, "ε2": 11}, "dip_in_reflectance": {"wavelength_nm": 700, "reflectance_percent": 34}, "interband_ε2": {"0.5 eV": 1.0, "0.75 eV": 2.1, "1 eV": 14, "1.25 eV": 10, "1.5 eV": 8.7, "2 eV": 13, "3 eV": 11, "5 eV": 7.4}, "colour_CIELAB": {"L*": 70, "a*": -5, "b*": 6, "C*": 7}, "sunlight_absorbed_by_an_opaque_piece_percent": 59, "daylight_through_a_10_nm_film_percent": 30, "width_of_hyperbolic_range_eV": 0.2, "absorption_of_a_small_sphere_in_water_um2_per_um3": {"400 to 700 nm": 12, "700 to 1350 nm": 7.6}, "mean_interband_ε2_from_800_to_2500_nm": 7.7}, "structure": {"cell": {"a": 4.232, "c": 20.665}, "sites": [["Ba", "2a", 0, 0, 0], ["Ba", "2b", 0, 0, 0.25], ["Ga", "4f", "1/3", "2/3", 0.1252], ["Si", "4f", "1/3", "2/3", 0.6248]], "relaxed_in": "r²SCAN", "starting_structure": "a calculated one from the Open Quantum Materials Database"}, "ground_state": {"method": "r²SCAN", "program": "dft", "energy_above_hull_meV_per_atom": 0, "magnetic_order": "none"}, "notes_on_the_results": {"notes": ["The free electrons' plasma energy is 3.45 eV (3.9 across c and 2.2 along c). The plasmon is given for light polarised across c, where the crystal conducts best. That polarisation's ε₁ first rises through zero at 0.84 eV, but with an ε₂ of 6.5 that is too damped to count as a plasmon. The lowest zero that is sharp, or has little loss, is the plasmon at 11.34 eV. By axis, the lowest plasmons are: none under 8 eV (a zero at 0.84 eV is too damped) across c and 0.51 eV along c.", "Up to 8 eV, the mean ε₂ of the transitions between bands has local peaks of 14 at 1.1 eV, 15 at 2.2 eV and 15 at 3.4 eV. For light polarised across c, the ε₂ of the transitions between bands is already over 1 at 0.3 eV, the lowest energy that is looked at, so no onset is given. A clear window, in which it stays under 1 just above the plasmon, is looked for only where the plasmon lies under 5 eV.", "At 633 nm, by axis, ε is 15 + 15i across c and 5.2 + 5.4i along c. Depending on the polarisation, it reflects 44% across c and 25% along c, a contrast of 19 points.", "Between 0.5 and 5 eV, a small sphere of it in water absorbs with its most prominent peak at 0.79 eV, where its cross-section for each volume is 10 μm² per μm³ and ε is −3.4 + 5.6i for the polarisation that absorbs most. By 5 eV that cross-section has risen further, to 76. The sphere's plasmon needs ε₁ near −3.5 and a small ε₂.", "From 0.56 eV to 0.76 eV the crystal is hyperbolic: ε₁ is negative for one polarisation and positive for another, and in both larger in size than ε₂. The loss matters least at 0.63 eV, where ε is −20 + 6.9i across c and 8.3 + 2.8i along c. Its lower end is set by the positive ε₁, and just beyond it ε is 2.8 + 3.6i along c. Its upper end is set by the negative ε₁, and just beyond it ε is −5.0 + 5.4i across c."]}, "run_times": {"this_property": ["r²SCAN single point with independent-particle optics (12 atoms, 300 k-points, 164 bands, k·p interpolation between the k-points): 2.1 min on 4 vCPUs (AMD EPYC)."]}}